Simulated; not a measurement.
{"formula": "NaTl(BH4)2", "space_group": "R-3m", "property": "refractive index and optical absorption", "method": {"name": "r²SCAN by independent particles, moved to HSE06's gap, without excitons, local fields, phonons or spin–orbit coupling", "program": "dft", "known_error": "In our tests on 54 crystals with direct gaps over 1.2 eV, it missed the refractive index measured below the gap by 3% on average, while Abbe numbers were about a quarter too high, and absorption near the edge was often only half the measured."}, "notes": ["If p, d or f levels of Tl form a band edge, spin–orbit coupling mixes them, which can shrink the spread between polarisations.", "The onsets share the error of HSE06's gap. In our tests on 56 compounds of Tl, Pb or Bi, HSE06 without spin–orbit coupling missed the measured gap by 0.5 eV on average, and was usually too wide.", "Coordinates of k are in the reciprocal axes of the conventional cell.", "The remaining notes are on the crystal's structure and ground state.", "The gap in r²SCAN is typically 20 to 30% too narrow, by our tests.", "With spin–orbit coupling a gap in r²SCAN is usually too narrow, so it needn't be nearer the real one than the gap without."], "caution": "Some of these results are doubtful; see the notes after them.", "values": {"refractive_index_at_long_wavelengths": 1.77, "electronic_permittivity": 3.13, "refractive_index_at_589_nm": 1.81, "refractive_index_at_589_nm_by_polarisation": {"across c": 1.8, "along c": 1.81}, "birefringence_at_long_wavelengths": 0.008, "birefringence_at_589_nm": 0.01, "abbe_number": 30, "onset_of_direct_absorption_at_1_per_μm_eV": 5.8, "onset_above_band_gap_eV": 0.81, "onset_of_direct_absorption_at_10_per_μm_eV": 5.91, "direct_absorption_at_589_nm_per_μm": 0, "efficiency_of_an_ideal_solar_cell_0.5_μm_thick_by_direct_absorption_percent": 0.0}, "structure": {"cell": {"a": 4.633, "c": 20.816}, "sites": [["Na", "3a", 0, 0, 0], ["Tl", "3b", 0, 0, 0.5], ["B", "6c", 0, 0, 0.2652], ["H", "6c", 0, 0, 0.3237], ["H", "18h", 0.1434, 0.8566, 0.7553]], "relaxed_in": "r²SCAN", "starting_structure": "a calculated one, made by putting other elements into a structure from the Materials Project or the Crystallography Open Database and relaxing it with the learned potential PET-OMat"}, "ground_state": {"method": "r²SCAN", "program": "dft", "energy_above_hull_meV_per_atom": 5, "magnetic_order": "none"}, "notes_on_the_results": {"notes": ["Every transition is moved up by 0.59 eV, which makes the least direct gap 5.70 eV, as in HSE06. The band gap in HSE06 is 4.99 eV, and without phonons nothing is absorbed between the two.", "The transition across r²SCAN's least direct gap, at the zone-boundary point k = (0, 0, 1.5), is allowed: its Kane energy 2|p|²/m is 1.98 eV, as a mean over polarisations (0.00 across c and 5.9 along c).", "Some polarisation reaches 1 per μm at 5.72 eV, and at 5.85 eV all of them do, a spread of 0.13 eV. By axis, it is first reached at 5.85 eV across c and 5.72 eV along c.", "Up to 13 eV, the mean ε₂, smoothed by 0.1 eV, has 5 peaks, of which the lowest in energy and the most prominent are 1.9 at 6.0 eV, 5.7 at 6.8 eV, 7.6 at 7.4 eV and 4.6 at 9.4 eV.", "Spin–orbit coupling, which is left out, narrows the least direct gap by 0.44 eV, and may move the onsets by as much."]}, "run_times": {"this_property": ["HSE06 single point with band energies (12 atoms, 49 k-points, bands at 5 k-points): 5 s on 16 vCPUs (Intel Xeon).", "r²SCAN single point with independent-particle optics (12 atoms, 196 k-points, 50 bands, k·p interpolation between the k-points): 24 s on 4 vCPUs (Intel Xeon).", "r²SCAN single point with independent-particle optics (12 atoms, 196 k-points, 1 k-point for the optics, 21 empty bands): 6 s on 4 vCPUs (Intel Xeon).", "Together these used 3.3 vCPU-minutes."]}}